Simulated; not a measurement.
{"formula": "TiCr2B4", "space_group": "Immm", "property": "relaxed structure and formation energy", "method": {"name": "r²SCAN", "program": "dft", "known_error": "On magnetic metals in our tests, it missed measured formation enthalpies by 0.08 eV per atom and volumes by 2% on average. Its competing phases and elements may have used any of our builds. Put on one zero, their energies agreed within 0.13 meV per atom in nine of ten, but about one magnetic run in fifty ended in another state."}, "notes": ["A learned potential took the relaxation's first steps, and DFT finished it. No distortion of lower symmetry was looked for, except any that an order of spins or orbitals brings, so the crystal may be unstable against one.", "The hull is built from a list of measured and predicted phases of these elements, in the same method. Most of those were relaxed by a learned potential and then loosely by DFT, which in a few left the potential's cell as it was.", "In our tests the cohesive energies of 22 transition metals missed by 0.4 eV per atom on average, and a compound carries its elements' errors in proportion.", "The states at the Fermi level are averaged over about 0.1 eV.", "A label such as B1 counts that element's sites, in the structure's order.", "Our list of phases has no other structure of this formula, so none was compared.", "r²SCAN puts the magnetic metals Cr, Fe and Co too low in energy beside many of their compounds, so one that has been made can seem unstable, most of all where that element is among its competing phases. In our tests, the formation energies of CoSb, Co₂P, Zr₂Co, HfCo₂, FeGe, FeSi and Cr₃Si lay about 0.1 to 0.2 eV per atom above measured ones, but those of Pt's alloys with Cr or Fe (CrPt₃, FePt, FePt₃ and Fe₃Pt) lay about as far below.", "r²SCAN can give a metal moments that are too large, or that the real one lacks, and can choose the wrong order."], "caution": "Some of these results are doubtful; see the notes after them.", "values": {"formation_energy_eV_per_atom": -0.665, "energy_above_hull_meV_per_atom": 55, "cohesive_energy_eV_per_atom": 5.87, "band_gap_eV": 0.0, "states_at_fermi_level_per_eV_per_atom": 0.5, "unenhanced_sommerfeld_coefficient_mJ_per_K2_per_mol_of_atoms": 1.17, "density_g_per_cm3": 5.43, "volume_Å3_per_atom": 8.53, "magnetic_order": "antiferromagnetic", "kind_of_order_is_decided_in_this_method": true, "net_moment_μB_per_formula_unit": 0.0, "dimensions_of_bonding": 3, "is_polar": false, "nearest_neighbours_Å": {"B–B": 1.76, "Cr–B": 2.19, "Ti–B": 2.32}, "neighbours": {"Ti": "12 B (8 at 2.32 and 4 at 2.39 Å), 4 Cr at 2.85 Å and 4 Ti (2 at 2.97 and 2 at 3.10 Å)", "Cr": "7 B (2 at 2.19 and 5 at 2.23 Å), 6 Cr (4 at 2.69 and 2 at 2.97 Å) and 2 Ti at 2.85 Å", "B1": "3 B (2 at 1.76 and 1 at 1.77 Å), 2 Cr at 2.19 Å and 4 Ti at 2.32 Å", "B2": "2 B at 1.76 Å (115° apart), 5 Cr at 2.23 Å and 2 Ti at 2.39 Å"}, "lowest_mixture_of_other_formulas": [{"formula": "CrB", "space_group": "I4_1/amd", "share_of_atoms": 0.571, "formation_energy_eV_per_atom": -0.424, "structure_is_from": "the Materials Project"}, {"formula": "TiB2", "space_group": "P6/mmm", "share_of_atoms": 0.429, "formation_energy_eV_per_atom": -1.115, "structure_is_from": "the Materials Project"}], "energy_above_that_mixture_meV_per_atom": 55}, "structure": {"cell": {"a": 2.972, "b": 3.097, "c": 12.979}, "sites": [["Ti", "2a", 0, 0, 0], ["Cr", "4j", 0.5, 0, 0.1873], ["B", "4i", 0, 0, 0.4317], ["B", "4j", 0.5, 0, 0.3593]], "relaxed_in": "r²SCAN", "before_relaxation": {"source": "a calculated one from the Alexandria database", "space_group": "Immm", "cell": {"a": 2.979, "b": 3.04, "c": 13.049}, "sites": [["Ti", "2a", 0, 0, 0], ["Cr", "4j", 0.5, 0, 0.1883], ["B", "4i", 0, 0, 0.4314], ["B", "4j", 0.5, 0, 0.3598]]}}, "notes_on_the_results": {"notes": ["The formation energy is relative to ω-Ti (lower in r²SCAN than its usual form), antiferromagnetic bcc Cr and α-rhombohedral B.", "In its magnetic order, a distortion strains the crystal by up to 0.3%, which is averaged out in the structure that is given."]}, "run_times": {"relaxation_and_ground_state": ["The learned potential PET-OMat, first guess at the structure, which DFT may not use (7 atoms): 12 s on 4 vCPUs (Intel Xeon).", "r²SCAN single point, 12 runs (7 atoms): from 8 s (800 k-points, light settings) to 24 s (800 k-points, spin-polarised, light settings) on 4 vCPUs, summing to 2.9 min.", "r²SCAN single point, 19 runs: from 6 s (14 atoms, 400 k-points, light settings) to 21 s (14 atoms, 768 k-points, spin-polarised) on 16 vCPUs (AMD EPYC), summing to 3.7 min.", "r²SCAN relaxation, 6 runs (spin-polarised): from 12 s (7 atoms, 576 k-points, 7 steps) to 38 s (14 atoms, 288 k-points, 10 steps) on 16 vCPUs (AMD EPYC), summing to 2.0 min.", "r²SCAN single point with band energies (14 atoms, 768 k-points, bands at 498 k-points, spin-polarised): 51 s on 16 vCPUs (AMD EPYC).", "Together these used 2.0 vCPU-hours."]}}